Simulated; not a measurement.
{"subject": "Segregation of Mo in place of Si to the (114)[1-10] symmetric tilt boundary of WSi2 (C11b)", "series": ["Guests in place of Si at the (114)[1-10] symmetric tilt boundary of WSi2 (C11b), in which the guest changes", "Mo in place of Si at the grain boundaries of WSi2 (C11b), in which the boundary changes"], "method": "Plane-wave PAW r²SCAN, at a cutoff of 450 eV, with no spin–orbit coupling, zero-point energy or entropy. The periodic cell has 144 sites and one guest for every 0.82 nm² of the boundary, 9.1 Å from its images. Its size is fixed, and its second boundary, whose atoms are held, is 12.0 Å away. The learned potential PET-MAD proposed forms at the boundary from 63 starts. r²SCAN relaxed 6 of those forms, mostly the likeliest to be lowest. The perfect crystal, in a cell of 81 sites, was searched likewise. Throughout, the perfect crystal included, the guest replaces one Si atom. It may prefer another sort of site, which isn't compared here. A guest beside a vacancy wasn't tried, and a large one may lie lower there. Relaxations ran to 0.015 eV/Å, looser than the program's default, on 4 k-points with a Gaussian smearing of 0.25 eV. Each energy is a single point on 29 k-points, at a smearing of 0.15 eV, with a search for lower electronic states, extrapolated to no smearing. In those the program solves a few k-points and interpolates to the rest, which isn't its default, and the search's trials take a coarser mesh. The other cells' meshes are about as dense. The other methods are such single points on r²SCAN's lowest structures, scaled to their own volume of WSi2: PBEsol (330 eV, lengths × 0.9988) and RPBE (330 eV, lengths × 1.011). Neighbours are an element's atoms up to 1.25 times as far as its nearest. A Bader charge is left out where the program warned that the basins are ill-defined. A segregation energy is a form's energy less that of the guest's lowest form in the perfect crystal, so a negative one means that the boundary binds it. The perfect crystal's lowest form was also relaxed in r²SCAN in a cell of 432 sites. That changes its lowest energy by -0.06 eV in r²SCAN, -0.03 eV in PBEsol and -0.03 eV in RPBE, and the segregation energies count from there. Whether the guest would dissolve or precipitate isn't tested.", "known_errors": "In our tests on 6 cases in conducting compounds, twice the area moved the lowest segregation energy by 0.03 eV on average (3% of the mean size, and at most 0.05 eV), and the change in the work of separation by 0.02 eV on average (2% of the mean size, and at most 0.03 eV). Harder searches on other potentials found a form over 0.05 eV lower, in the bulk or at the boundary, in 1 of 20 random cases, and on the faces in 1 of 20. The wider cells were of NiAl, RuAl and TiN, the searches were in those, ZrN and TaN, and neither had a silicide or an antisite. In MoSi2 and WSi2 a defect's energy can converge slowly with the cell's size. So a weak binding's sign may differ at a lower coverage. ", "lab_check": "Too few measurements could be compared to pass or fail our segregation energies in conducting compounds. Against the only one, a loosely measured free energy in NiAl, r²SCAN bound the guest too strongly, by 438% of the measured size.", "clean_boundary": {"method": "r²SCAN", "crystal": "C11b", "disorientation_deg": 81.48, "energy_J_m2": 2.038, "excess_volume_A": 0.17, "work_of_separation_J_m2": 3.56, "roomiest_hole_radius_A": 2.04, "roomiest_hole_radius_in_the_bulk_A": 1.74, "repeat_in_coincidence_cells": 1, "found_by": "A search of 1,028 trials on interatomic potentials, ranked by the learned PET-MAD, varied the grains' slide, the boundary's number of atoms and its repeat, at the crystal's composition. r²SCAN relaxed the lowest candidates, and this is the lowest of those that ended soundly, or the simplest that ties with it. Another form lies within 3% of its energy."}, "in_the_perfect_crystal": [{"form": "in place of Si", "r²SCAN": {"site_without_the_guest": {"neighbours": "9 Si at a mean 2.88 Å and 5 W at a mean 2.61 Å", "Voronoi_volume_A3": 13.4}, "guest_to_neighbours_A": {"W": [2.58, 2.68, 2.68, 2.68, 2.68], "Si": [2.64, 2.64, 2.64, 2.64, 2.64, 3.19, 3.19, 3.19, 3.19]}, "guest_Voronoi_volume_A3": 13.9, "largest_move_of_the_host_A": 0.04, "guest_Bader_charge_e": 0.43, "guest_Hirshfeld_moment_muB": 0.88}, "PBEsol": {"guest_Hirshfeld_moment_muB": 0.59}, "RPBE": {"guest_Hirshfeld_moment_muB": 0.72}}], "at_the_boundary": [{"form": "in place of Si, 0.2 Å from the plane", "such_places_per_nm2": 3.68, "r²SCAN": {"site_without_the_guest": {"neighbours": "5 Si at a mean 2.51 Å and 4 W at a mean 2.65 Å", "Voronoi_volume_A3": 13.5}, "guest_off_that_site_A": 0.31, "guest_to_neighbours_A": {"Si": [2.31, 2.45, 2.45, 2.51, 2.55], "W": [2.66, 2.7, 2.7, 3.14]}, "guest_Voronoi_volume_A3": 13.9, "largest_move_of_the_host_A": 0.27, "guest_Bader_charge_e": 0.02, "guest_Hirshfeld_moment_muB": 0.0, "segregation_energy_eV": -3.2}, "PBEsol": {"guest_Hirshfeld_moment_muB": 0.0}, "RPBE": {"guest_Hirshfeld_moment_muB": 0.0}}, {"form": "in place of Si, 0.6 Å from the plane (the roomiest site)", "such_places_per_nm2": 3.68, "r²SCAN": {"site_without_the_guest": {"neighbours": "3 Si at a mean 2.56 Å and 5 W at a mean 2.61 Å", "Voronoi_volume_A3": 14.6}, "guest_off_that_site_A": 1.2, "guest_to_neighbours_A": {"Si": [2.44, 2.45, 2.5, 2.56, 2.64, 2.65], "W": [2.62, 2.76, 2.92, 3.09]}, "guest_Voronoi_volume_A3": 14.9, "largest_move_of_the_host_A": 0.36, "guest_Hirshfeld_moment_muB": 0.0, "segregation_energy_eV": -2.71}}, {"form": "in place of Si, 0.7 Å from the plane", "such_places_per_nm2": 3.68, "r²SCAN": {"site_without_the_guest": {"neighbours": "6 Si at a mean 2.59 Å and 4 W at a mean 2.60 Å", "Voronoi_volume_A3": 13.3}, "guest_off_that_site_A": 0.31, "guest_to_neighbours_A": {"Si": [2.31, 2.38, 2.51, 2.71, 2.74], "W": [2.7, 2.71, 2.79, 2.81]}, "guest_Voronoi_volume_A3": 14.5, "largest_move_of_the_host_A": 0.27, "guest_Bader_charge_e": 0.06, "guest_Hirshfeld_moment_muB": 0.0, "segregation_energy_eV": -2.53}}, {"form": "in place of Si, 1.7 Å from the plane", "such_places_per_nm2": 3.68, "r²SCAN": {"site_without_the_guest": {"neighbours": "6 Si at a mean 2.62 Å and 4 W at a mean 2.60 Å", "Voronoi_volume_A3": 13.4}, "guest_off_that_site_A": 0.41, "guest_to_neighbours_A": {"Si": [2.37, 2.44, 2.52, 2.64, 2.72, 2.81, 2.88], "W": [2.68, 2.72, 2.77, 2.78]}, "guest_Voronoi_volume_A3": 13.9, "largest_move_of_the_host_A": 0.41, "guest_Bader_charge_e": 0.17, "guest_Hirshfeld_moment_muB": 0.0, "segregation_energy_eV": -1.87}}, {"form": "in place of Si, 1.6 Å from the plane (the tightest site)", "such_places_per_nm2": 3.68, "r²SCAN": {"site_without_the_guest": {"neighbours": "4 Si at a mean 2.48 Å and 5 W at a mean 2.61 Å", "Voronoi_volume_A3": 13.1}, "guest_off_that_site_A": 0.39, "guest_to_neighbours_A": {"Si": [2.42, 2.49, 2.58, 2.69, 2.73, 2.84], "W": [2.51, 2.62, 2.65, 2.82, 2.91]}, "guest_Voronoi_volume_A3": 13.6, "largest_move_of_the_host_A": 0.19, "guest_Bader_charge_e": 0.22, "guest_Hirshfeld_moment_muB": 0.0, "segregation_energy_eV": -1.65}}, {"form": "in place of Si, 1.9 Å from the plane", "such_places_per_nm2": 3.68, "r²SCAN": {"site_without_the_guest": {"neighbours": "5 W at a mean 2.63 Å and 7 Si at a mean 2.86 Å", "Voronoi_volume_A3": 14.5}, "guest_to_neighbours_A": {"Si": [2.53, 2.61, 2.61, 2.82, 2.85], "W": [2.53, 2.61, 2.75, 2.76, 2.8]}, "guest_Voronoi_volume_A3": 14.8, "largest_move_of_the_host_A": 0.14, "guest_Bader_charge_e": 0.37, "guest_Hirshfeld_moment_muB": 0.0, "segregation_energy_eV": -1.34}}], "lowest_form": {"segregation_energy_eV": {"r²SCAN": -3.2, "PBEsol": -3.15, "RPBE": -3.01}, "agreement": "The methods agree on the sign. In r²SCAN, PBEsol and RPBE the boundary binds the guest. They span 0.19 eV, or 6% of the largest."}, "cohesion": {"method": "The cell is parted at the weakest cut that was found for the clean boundary (others may be as weak) by 13 Å of vacuum, with a dipole correction, and relaxed. The change in the work of separation is the guest's energy on the faces less that in its lowest form at the boundary (Rice and Wang's measure), so a positive one strengthens it and a negative one embrittles it. This is ideal brittle parting, with no plasticity, and it matters only as far as the guest gathers there. r²SCAN relaxed 5 of the potential's forms on the faces.", "lab_check": "Too few measurements could be compared to pass or fail our changes to cohesion in conducting compounds. r²SCAN had the right sign for 0 of 2 guests that mechanical tests find to strengthen NiAl's boundaries, or for 2 of 2 with the guest left where the cut finds it. No other compound was checked.", "with_the_guest_in_its_lowest_form_on_or_just_under_either_face": {"form": "in place of Si, 2.3 Å beneath the outermost plane of a face that ends in Si", "r²SCAN": {"site_without_the_guest": {"neighbours": "5 W at a mean 2.64 Å and 6 Si at a mean 2.79 Å", "Voronoi_volume_A3": 15.1}, "guest_off_that_site_A": 0.54, "guest_to_neighbours_A": {"W": [2.55, 2.57, 2.87, 2.88], "Si": [2.55, 2.55, 2.67, 2.67, 2.94, 2.94]}, "guest_Voronoi_volume_A3": 17.0, "largest_move_of_the_host_A": 0.2, "guest_Bader_charge_e": 0.46, "guest_Hirshfeld_moment_muB": 0.0, "change_in_work_function_eV": 0.06, "segregation_energy_eV": -3.0}, "PBEsol": {"guest_Hirshfeld_moment_muB": 0.0}, "RPBE": {"guest_Hirshfeld_moment_muB": 0.0}, "change_in_work_of_separation_eV_per_guest": {"r²SCAN": 0.2, "PBEsol": 0.17, "RPBE": 0.25}, "at_this_coverage": {"r²SCAN": {"J_m2": 0.04, "percent_of_the_clean_work": 1.1}}, "agreement": "The methods agree on the sign. In r²SCAN, PBEsol and RPBE it raises the work of separation of the boundary. They span 0.08 eV, or 32% of the largest."}, "with_the_guest_left_where_that_cut_finds_it": {"form": "0.8 Å beneath the outermost plane of a face that ends in Si, though open to the vacuum, with one Si site left empty on the other face", "r²SCAN": {"site_without_the_guest": {"neighbours": "1 Si at a mean 2.32 Å and 3 W at a mean 2.58 Å"}, "guest_to_neighbours_A": {"Si": [2.36, 2.54, 2.56, 2.67], "W": [2.57, 2.84]}, "largest_move_of_the_host_A": 1.1, "guest_Bader_charge_e": 0.27, "guest_Hirshfeld_moment_muB": 0.0, "change_in_work_function_eV": -0.06, "segregation_energy_eV": -2.47}, "PBEsol": {"guest_Hirshfeld_moment_muB": 0.0}, "RPBE": {"guest_Hirshfeld_moment_muB": 0.0}, "change_in_work_of_separation_eV_per_guest": {"r²SCAN": 0.73, "PBEsol": 0.6, "RPBE": 0.75}, "at_this_coverage": {"r²SCAN": {"J_m2": 0.14, "percent_of_the_clean_work": 4.0}}, "agreement": "The methods agree on the sign. In r²SCAN, PBEsol and RPBE it raises the work of this parting, which isn't the easiest. They span 0.15 eV, or 20% of the largest."}}, "structure": {"about": "The lowest form at the boundary, relaxed in r²SCAN, in Å, from the guest outwards. The boundary is normal to z.", "cell": [[6.813, -5.988, 0.0], [6.813, 5.988, 0.0], [0.0, 0.0, 24.01]], "atoms": "Mo 0.00 0.00 0.00; Si -1.86 1.27 0.54; Si 0.86 -0.72 2.18; Si -1.29 -1.78 -1.09; Si 1.28 -0.77 -2.02; Si -1.59 -1.57 1.22; W 1.30 1.78 -1.50; W 0.75 1.94 1.72; W 1.08 -2.47 0.06; Si 2.79 1.08 0.59; W -1.03 0.01 -2.97; W -1.53 0.19 3.06; Si -1.00 2.54 -2.38; Si 3.11 -1.57 1.25; Si 3.33 -1.72 -1.13; W -1.33 3.68 0.10; Si -3.27 -0.79 -2.06; W -3.28 1.83 -1.52; Si -1.54 2.75 2.61; Si 0.68 -3.25 2.60; Si 1.28 0.90 -3.94; Si 0.74 1.04 4.10; W 3.03 0.17 3.14; Si 1.30 -3.42 -2.41; Si -3.78 -0.66 2.14; Si -4.39 0.05 -0.21; W -3.73 -2.36 0.15; Si -0.98 -2.54 -3.48; Si 0.98 4.22 -1.12; W -0.89 -4.20 -1.51; Si -1.55 -2.39 3.64; W 3.54 0.05 -2.99; W -3.91 1.88 1.68; Si 0.79 4.42 1.27; W -1.60 -4.08 1.68; Si 4.75 0.12 -0.16; Si 3.00 2.74 2.63; W 0.71 -1.53 4.59; W 1.29 -1.68 -4.43; Si 0.56 -4.89 0.64; Si 3.57 2.55 -2.32; Si 1.29 3.44 -3.48; Si 0.72 3.60 3.66; Si -3.26 0.91 -3.94; Si 2.99 -2.42 3.66; Si -0.99 1.74 -4.92; Si -0.98 -0.83 -5.41; Si 3.56 -2.53 -3.50; Si -1.56 1.89 5.10; Si -3.81 1.02 4.11; W -3.25 -1.69 -4.44; Si 5.32 -0.66 2.15; Si -1.55 -0.67 5.57; W -3.82 -1.52 4.61; Si 5.82 -0.77 -2.06; Si 2.99 1.90 5.12; W -0.99 4.30 -4.44; W -5.55 0.02 -2.99; Si 3.56 1.76 -4.93; Si 2.98 -0.68 5.59; Si -0.99 -5.07 -3.95; Si 3.57 -0.82 -5.40; Si 1.31 0.02 -6.42; Si 0.71 -4.09 5.11; W -1.56 4.45 4.61; W 1.30 2.59 -5.93; Si 1.29 -4.24 -4.93; Si 0.70 0.16 6.61; W 0.70 2.73 6.08; Si 5.28 1.04 4.11; W -6.08 0.19 3.14; W -0.97 -3.39 -5.94; W -1.57 -3.25 6.08; Si -3.24 0.02 -6.42; W -3.24 2.59 -5.93; Si 1.31 -2.56 -6.90; W 2.97 -3.25 6.08; W -0.96 0.86 -7.40; Si 0.70 -2.41 7.09; Si -3.84 0.16 6.61; Si 0.71 5.31 5.59; Si -0.97 3.43 -6.90; Si -5.52 -0.83 -5.41; W -1.58 1.03 7.57; Si -3.24 -2.56 -6.90; Si -1.57 3.58 7.09; Si -0.96 -1.70 -7.91; W 2.96 1.03 7.57; W 3.59 0.87 -7.40; Si -1.57 -1.56 8.06; Si -3.84 -2.41 7.09; Si 5.24 0.17 6.61; Si 1.32 1.73 -8.36; Si 5.85 0.02 -6.42; Si 2.97 -1.56 8.06; Si 0.66 1.89 8.52; Si 3.58 -1.70 -7.91; W 1.31 -0.85 -8.89; W 0.69 -4.96 7.58; W 0.72 -0.68 9.04; Si 1.31 4.28 -7.91; Si -3.22 1.73 -8.36; Si 0.70 4.42 8.07; W -5.50 0.87 -7.41; Si -0.95 -4.25 -8.36; W -3.23 -0.85 -8.89; Si -3.88 1.89 8.52; Si -1.61 -4.09 8.52; Si -0.94 2.57 -9.39; W -3.83 -0.68 9.04; Si -0.98 -0.02 -9.87; Si 1.34 -3.42 -9.39; Si -1.59 0.13 9.96; Si -1.63 2.78 9.67; Si 0.64 -3.21 9.67; W -0.96 5.13 -8.89; Si 3.61 2.57 -9.39; Si 2.96 0.13 9.96; Si 2.91 2.78 9.67; W 5.26 -0.69 9.04; Si 3.56 -0.01 -9.87; W -0.89 -2.57 -10.35; Si 1.28 0.89 -10.75; W -1.68 -2.43 10.49; W 1.38 3.41 -10.35; Si 1.01 1.14 10.90; W 0.59 3.56 10.49; W 2.86 -2.43 10.49; Si -3.26 0.89 -10.75; W 3.66 -2.57 -10.35; Si -5.52 -0.02 -9.87; Si -3.53 1.14 10.90; Si 1.47 -1.82 -11.37; Si -6.13 0.13 9.96; Si -0.41 -0.76 11.76; Si -3.07 -1.82 -11.37; Si -0.99 -5.10 -10.75; Si -1.26 -4.84 10.90; W -1.12 1.66 -11.87; Si -0.80 4.16 -11.37; W 3.42 1.66 -11.87; Si 4.13 -0.76 11.76; W 1.15 -4.33 -11.87; Si -4.95 -0.76 11.76"}, "run_times": ["relaxations with the learned potential PET-MAD, which propose the guest's sites, 3 runs (81 to 144 atoms): 36 to 305 s each on 16 vCPUs (AMD EPYC, Intel Xeon).", "r²SCAN relaxation, 21 runs (81 to 144 atoms): 51 to 992 s each on 8 vCPUs (AMD EPYC, AMD EPYC 9755, Intel Xeon).", "r²SCAN single point, with a search for lower electronic states, in the DFT code, 3 runs (81 atoms): 245 to 507 s each on 8 vCPUs (AMD EPYC, Intel Xeon).", "r²SCAN single point, with a search for lower electronic states, in the DFT code, 11 runs (81 to 144 atoms): 154 to 3,081 s each on 16 vCPUs (AMD EPYC, AMD EPYC 9755, Intel Xeon).", "PBEsol stresses of the perfect crystal, for its lattice, in the DFT code (3 atoms): 22 s on 16 vCPUs (AMD EPYC).", "PBEsol single point, with a search for lower electronic states, in the DFT code, 4 runs (81 atoms): 87 to 205 s each on 8 vCPUs (AMD EPYC, Intel Xeon).", "RPBE stresses of the perfect crystal, for its lattice, in the DFT code (3 atoms): 25 s on 16 vCPUs (AMD EPYC).", "RPBE single point, with a search for lower electronic states, in the DFT code, 4 runs (81 atoms): 119 to 193 s each on 8 vCPUs (AMD EPYC, Intel Xeon).", "PBEsol single point, with a search for lower electronic states, in the DFT code, 6 runs (144 to 432 atoms): 16 to 38 s each on one H100.", "RPBE single point, with a search for lower electronic states, in the DFT code, 6 runs (144 to 432 atoms): 18 to 52 s each on one H100.", "PBEsol single point, with a search for lower electronic states, in the DFT code (144 atoms): 259 s on 16 vCPUs (Intel Xeon).", "RPBE single point, with a search for lower electronic states, in the DFT code (144 atoms): 305 s on 16 vCPUs (AMD EPYC).", "r²SCAN single point, with a search for lower electronic states, in the DFT code, 3 runs (81 to 432 atoms): 23 to 64 s each on one H100.", "r²SCAN relaxation (432 atoms): 34 s on one H100."]}